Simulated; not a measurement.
{"formula": "Rb3ThNp3Se8", "space_group": "C2/m", "property": "orbital make-up of the electronic states", "method": {"name": "r²SCAN+rVV10, with Löwdin's projections of the states", "program": "our DFT code", "known_error": "In our tests on 61 crystals, our DFT code and VASP agreed within 0.05 eV on a centre and 1 point on a share nine times in ten, but another choice of orbitals often changes a share by 10 to 60% of itself, and typically moves a centre by 0.1 eV, or by 0.3 for an early metal's d and 0.7 for a metal's p."}, "notes": ["Our DFT code projects the states on free atoms' orbitals, made orthogonal by Löwdin's method, and our own script averages over energy, so counts and shares are approximate.", "A shell's centre is the mean energy of the middle 80% of its filled states, over all its element's atoms, and its marks are the means around their 10% and 90% points. Its count includes its share of the bonds, so a formally empty shell has one too.", "Energies are from the valence-band top, and states are counted down to −12 eV, or −17 for Rb 4p, Th 6d, Np 6d and Se 4p. A shell may have gaps between its marks, so its centre is a mean and needn't be a level. Weight in a distant band can pull a mark far out, and the centre too.", "In reality the 5f states of Np are much changed by spin–orbit coupling and by correlation, which are left out, so their figures are only a rough guide.", "The shares of the highest filled and the lowest empty state are means over any states that are degenerate with them. Those within 0.3 eV can differ, since a flatter band nearby can outweigh that state.", "In reality the 5f states of Th and Np are much changed by spin–orbit coupling and by correlation, which are left out, so their figures are only a rough guide.", "The rest of the states lies in shells that aren't named, such as most elements' outer s, or in no orbital, as between the atoms. Most metals' empty p shells aren't projected on, so their neighbours' counts and shares take in part of that weight.", "The d shells of Th and Np are wide enough to take in part of the neighbours' states, so their weight in the filled states can be too high.", "The f shell of Th is empty in the free atom, so its count is mixed in from other states, and its weight in the filled states depends much on the projection.", "r²SCAN puts the empty f levels of Th too low, so their share of the lowest empty states can be too high.", "The remaining notes are on the crystal's structure and ground state.", "A partly filled 5f shell has several states in r²SCAN, and a calculation can end in one that is up to 0.1 eV per atom above the lowest, with another gap and another ranking of the magnetic orders.", "The ground state's moments on neptunium are the spins alone, without the orbital moments that spin–orbit coupling brings. The real moments on neptunium, and their order, may be quite different, or they may vanish.", "r²SCAN puts the filled 5f levels of neptunium too high and the empty ones too low, so the real gap may be much wider than r²SCAN's.", "The ground state's two gaps alone don't show whether spin–orbit coupling has inverted the bands.", "With spin–orbit coupling a gap in r²SCAN+rVV10 is usually too narrow, unless the bands are inverted, so it needn't be nearer the real one than the gap without.", "r²SCAN+rVV10 can choose the wrong magnetic order, or give one to a crystal that really has none."], "caution": "The crystal's structure or ground state is in some doubt; see the notes after the results.", "structure": {"cell": {"a": 14.778, "b": 8.546, "c": 8.229, "beta": 90.28}, "sites": [["Rb", "2a", 0, 0, 0], ["Rb", "4e", 0.25, 0.25, 0], ["Th", "2c", 0, 0, 0.5], ["Np", "2d", 0, 0.5, 0.5], ["Np", "4f", 0.25, 0.25, 0.5], ["Se", "4i", 0.1654, 0, 0.7005], ["Se", "4i", 0.3315, 0, 0.3061], ["Se", "8j", 0.0823, 0.2455, 0.3048]], "relaxed_in": "r²SCAN+rVV10", "starting_structure": "a calculated one from the Alexandria database"}, "values": {"filled_shells": {"Rb 4p": {"electrons_per_atom": 6.0, "centre_eV": -12.02, "lower_mark_eV": -12.5, "upper_mark_eV": -11.9}, "Th 6d": {"electrons_per_atom": 2.3, "centre_eV": null, "lower_mark_eV": null, "upper_mark_eV": -2.3}, "Th 5f": {"electrons_per_atom": 0.6, "centre_eV": -2.31, "lower_mark_eV": -3.3, "upper_mark_eV": -1.1}, "Np 6d": {"electrons_per_atom": 1.9, "centre_eV": null, "lower_mark_eV": null, "upper_mark_eV": -2.3}, "Np 5f": {"electrons_per_atom": 4.2, "centre_eV": -0.65, "lower_mark_eV": -1.9, "upper_mark_eV": -0.3}, "Se 4p": {"electrons_per_atom": 4.7, "centre_eV": -2.81, "lower_mark_eV": -3.9, "upper_mark_eV": -2.0}}, "shares_within_0.3_eV_of_the_valence_band_top_percent": {"Np 5f": 80, "Se 4p": 15, "Np 6d": 3, "Th 6d": 1, "the rest": 1}, "shares_within_0.3_eV_of_the_conduction_band_bottom_percent": {"Np 6d": 36, "Np 5f": 25, "Th 6d": 19, "Se 4p": 9, "Th 5f": 3, "the rest": 9}, "shares_of_the_highest_filled_state_percent": {"Np 5f": 76, "Se 4p": 23, "Th 5f": 1, "the rest": 1}, "shares_of_the_lowest_empty_state_percent": {"Np 6d": 41, "Th 6d": 35, "Se 4p": 12, "the rest": 12}, "other_spins_edge_below_the_valence_band_top_eV": 1.6, "other_spins_edge_above_the_conduction_band_bottom_eV": 0.3, "top_and_bottom_have_opposite_spins": false}, "ground_state": {"method": "r²SCAN+rVV10", "program": "our DFT code", "energy_above_hull_meV_per_atom": 51, "magnetic_order": "ferromagnetic", "kind_of_order_is_decided_in_this_method": false}, "notes_on_the_results": {"notes": ["Part of Th 6d lies far down, among the s bands, which pull its lower mark down to −12.3 eV, and can pull its centre too, which comes out at −4.21 eV, so neither is given as a value.", "Part of Np 6d lies far down, among the s bands, which pull its lower mark down to −12.8 eV, and can pull its centre too, which comes out at −4.17 eV, so neither is given as a value.", "The highest energy at which Rb 4p holds most of the states is −11.68 eV, and the next band begins 7.10 eV above that.", "These states are calculated without spin–orbit coupling, which would split Rb 4p, Se 4p, Th 5f and Th 6d, and could mix or swap the make-up of the band edges.", "The remaining notes are on the crystal's structure and ground state.", "The magnetic order is undecided, since the runs disagree on how the lowest states rank.", "The magnetic order is in doubt, since the runs that ranked the orders may have filled the orbitals differently."]}, "run_times": {"this_property": ["Our DFT code, r²SCAN+rVV10 single point with density of states (15 atoms, 4×4×4 k-mesh, 448-point k-mesh for the density of states, spin-polarised): 11 min on 16 vCPUs (Intel Xeon)."]}}